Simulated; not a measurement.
{"formula": "Pd2CuIn3", "space_group": "P4/mmm", "property": "orbital make-up of the electronic states", "method": {"name": "r²SCAN, with Löwdin's projections of the states", "program": "our DFT code", "known_error": "In our tests on 61 crystals, our DFT code and VASP agreed within 0.05 eV on a centre and 1 point on a share nine times in ten, but another choice of orbitals often changes a share by 10 to 60% of itself, and typically moves a centre by 0.1 eV, or by 0.3 for an early metal's d and 0.7 for a metal's p."}, "notes": ["Our DFT code projects the states on free atoms' orbitals, made orthogonal by Löwdin's method, and our own script averages over energy, so counts and shares are approximate.", "A shell's centre is the mean energy of the middle 80% of its filled states, over all its element's atoms, and its marks are the means around their 10% and 90% points. Its count includes its share of the bonds, so a formally empty shell has one too.", "Energies are from the Fermi level, and states are counted down to −12 eV, or −17 for In 5s and In 5p. A shell may have gaps between its marks, so its centre is a mean and needn't be a level. Weight in a distant band can pull a mark far out, and the centre too.", "Densities of states are of both spins, and are converged to about 5%, except beside narrow peaks and in dips. Those at the Fermi level are averaged over about 0.1 eV, so beside a steep edge they take in its tail.", "The rest of the states lies in shells that aren't named, such as most elements' outer s, or in no orbital, as between the atoms. Most metals' empty p shells aren't projected on, so their neighbours' counts and shares take in part of that weight.", "These states are calculated without spin–orbit coupling, which would split In 5p."], "values": {"filled_shells": {"Pd 4d": {"electrons_per_atom": 9.4, "centre_eV": -3.44, "lower_mark_eV": -5.0, "upper_mark_eV": -2.0}, "Cu 3d": {"electrons_per_atom": 9.8, "centre_eV": -3.45, "lower_mark_eV": -4.3, "upper_mark_eV": -2.7}, "In 5s": {"electrons_per_atom": 1.0, "centre_eV": -6.65, "lower_mark_eV": -9.3, "upper_mark_eV": -1.8}, "In 5p": {"electrons_per_atom": 2.2, "centre_eV": -4.0, "lower_mark_eV": -8.0, "upper_mark_eV": -0.8}}, "states_at_the_fermi_level_per_eV_per_atom": 0.31, "mean_states_per_eV_per_atom_in_ranges_from_the_fermi_level": {"−1.5 to 0 eV": 0.37, "−0.3 to 0 eV": 0.3, "0 to 0.3 eV": 0.27, "0 to 1.5 eV": 0.26}, "shares_at_the_fermi_level_percent": {"In 5p": 46, "Pd 4d": 19, "In 5s": 17, "Cu 3d": 6, "the rest": 12}, "states_at_the_fermi_level_per_eV_per_atom_of_its_element": {"Pd 4d": 0.18, "Cu 3d": 0.1, "In 5s": 0.1, "In 5p": 0.28}}, "structure": {"cell": {"a": 3.316, "c": 9.392}, "sites": [["Pd", "2g", 0, 0, 0.3293], ["Cu", "1a", 0, 0, 0], ["In", "1d", 0.5, 0.5, 0.5], ["In", "2h", 0.5, 0.5, 0.1631]], "relaxed_in": "r²SCAN", "starting_structure": "a calculated one from the Alexandria database"}, "ground_state": {"method": "r²SCAN", "program": "our DFT code", "energy_above_hull_meV_per_atom": 110, "magnetic_order": "none"}, "notes_on_the_results": {"notes": ["Within 1.5 eV of the Fermi level the density of states, per eV and atom and averaged over about 0.1 eV, is highest (0.56) at −1.45 eV. Within 1.5 eV of the Fermi level it is lowest (0.18) at +0.80 eV."]}, "run_times": {"this_property": ["Our DFT code, r²SCAN single point with density of states (6 atoms, 484 k-points, 2,800-point k-mesh for the density of states): 68 s on 4 vCPUs (Intel Xeon)."]}}